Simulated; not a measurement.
{"formula": "LaNi2Al10", "space_group": "Cmcm", "property": "relaxed structure and formation energy", "method": {"name": "r²SCAN", "program": "dft", "known_error": "On alloys and other crystals with few anions or none in our tests, it missed measured formation enthalpies by 0.05 eV per atom and volumes by 1.5% on average. Its competing phases and elements may have used any of our builds. Put on one zero, their energies agreed within 0.13 meV per atom in nine of ten, but about one magnetic run in fifty ended in another state."}, "notes": ["A learned potential took the relaxation's first steps, and DFT finished it. No distortion of lower symmetry was looked for, except any that an order of spins or orbitals brings, so the crystal may be unstable against one.", "The hull is built from a list of measured and predicted phases of these elements, in the same method. Most of those were relaxed by a learned potential and then loosely by DFT, which in a few left the potential's cell as it was.", "In our tests the cohesive energies of 22 transition metals missed by 0.4 eV per atom on average, and a compound carries its elements' errors in proportion.", "The states at the Fermi level are averaged over about 0.1 eV.", "A label such as Al1 counts that element's sites, in the structure's order.", "The formation energy is relative to double hcp La, ferromagnetic fcc Ni and fcc Al.", "Our list of phases has no other structure of this formula, so none was compared."], "values": {"formation_energy_eV_per_atom": -0.361, "energy_above_hull_meV_per_atom": 48, "cohesive_energy_eV_per_atom": 4.14, "band_gap_eV": 0.0, "states_at_fermi_level_per_eV_per_atom": 0.49, "unenhanced_sommerfeld_coefficient_mJ_per_K2_per_mol_of_atoms": 1.15, "density_g_per_cm3": 4.2, "volume_Å3_per_atom": 16.02, "magnetic_order": "none", "dimensions_of_bonding": 3, "is_polar": false, "nearest_neighbours_Å": {"Ni–Al": 2.56, "Al–Al": 2.61, "La–Al": 3.17}, "neighbours": {"La": "16 Al at 3.17 to 3.53 Å and 4 Ni at 3.46 Å", "Ni": "10 Al at 2.56 to 2.79 Å and 2 La at 3.46 Å [icosahedron]", "Al1": "2 Ni at 2.56 Å, 8 Al at 2.69 to 2.83 Å and 2 La at 3.28 Å [distorted icosahedron]", "Al2 and Al5": "2 Ni at 2.56 to 2.57 Å, 8 Al at 2.65 to 2.89 Å and 2 La at 3.21 to 3.53 Å [distorted icosahedron]", "Al3": "10 Al at 2.63 to 3.27 Å, 2 Ni at 2.67 Å and 1 La at 3.20 Å", "Al4": "11 Al at 2.61 to 3.27 Å, 2 Ni at 2.79 Å and 1 La at 3.17 Å"}, "lowest_mixture_of_other_formulas": [{"formula": "LaNiAl6", "space_group": "P4/mmm", "share_of_atoms": 0.615, "formation_energy_eV_per_atom": -0.458, "structure_is_from": "Alexandria"}, {"formula": "NiAl3", "space_group": "Pnma", "share_of_atoms": 0.308, "formation_energy_eV_per_atom": -0.412, "structure_is_from": "the Materials Project"}, {"formula": "Al", "share_of_atoms": 0.077}], "energy_above_that_mixture_meV_per_atom": 48}, "structure": {"cell": {"a": 8.959, "b": 10.222, "c": 9.094}, "sites": [["La", "4c", 0, 0.1197, 0.25], ["Ni", "8d", 0.25, 0.25, 0], ["Al", "8e", 0.226, 0, 0], ["Al", "8f", 0, 0.1648, 0.6004], ["Al", "8f", 0, 0.3823, 0.0585], ["Al", "8g", 0.1458, 0.6216, 0.25], ["Al", "8g", 0.2357, 0.3641, 0.25]], "relaxed_in": "r²SCAN", "before_relaxation": {"source": "a guess, made by putting other elements into a known structure and scaling its cell", "space_group": "Cmcm", "cell": {"a": 9.003, "b": 10.227, "c": 9.052}, "sites": [["La", "4c", 0, 0.1227, 0.25], ["Ni", "8d", 0.25, 0.25, 0], ["Al", "8e", 0.2303, 0, 0], ["Al", "8f", 0, 0.1615, 0.5991], ["Al", "8f", 0, 0.3757, 0.0468], ["Al", "8g", 0.1485, 0.6296, 0.25], ["Al", "8g", 0.2269, 0.3605, 0.25]]}}, "notes_on_the_results": {"notes": ["No lower state came from starting with parallel or opposed spins."]}, "run_times": {"relaxation_and_ground_state": ["The learned potential PET-OMat, first guess at the structure, which DFT may not use (26 atoms): 12 s on 4 vCPUs (AMD EPYC).", "r²SCAN single point (26 atoms, 32 k-points, spin-polarised): 32 s on 4 vCPUs (AMD EPYC).", "r²SCAN single point, 10 runs: from 7 s (26 atoms, 96 k-points, light settings) to 22 s (52 atoms, 48 k-points, spin-polarised, light settings) on 16 vCPUs (AMD EPYC), summing to 2.3 min.", "r²SCAN relaxation, 2 runs (26 atoms): 15 s (108 k-points, 5 steps) and 26 s (240 k-points, 6 steps) on 16 vCPUs (AMD EPYC).", "r²SCAN single point with band energies (26 atoms, 108 k-points, bands at 103 k-points): 22 s on 16 vCPUs (AMD EPYC).", "Together these used 56 vCPU-minutes."]}}